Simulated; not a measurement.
{"material": "amorphous Co₈₈B₁₂", "nominal_atomic_percent": {"B": 12.0, "Co": 88.0}, "how_its_cells_were_made": "The learned potential PET-OMat-S 1.0 cooled 4 melts of about 100 atoms (starting temperature 2600 K) at 71 to 73 K/ps, with its pressure corrected to DFT's, to 45% of their starting temperature, and then to 300 K in a few ps. VASP, in r²SCAN at one k-point, with collinear spin from a ferromagnetic start, then relaxed each glass's atoms and volume at 0 K. So fast a quench leaves more disorder than a real glass has, and the composition may really crystallise or unmix.", "cell": "Number 1 of 4. One cell's values scatter about the glass's.", "atoms_in_the_cell": {"B": 12, "Co": 88}, "structure": {"method": "A learned potential's quench, relaxed in r²SCAN by VASP.", "cubic_cell_side_angstrom": 10.102, "positions_angstrom": {"B": [[0.24, 5.09, 2.28], [7.94, 3.19, 9.18], [3.15, 6.36, 6.05], [3.4, 6.45, 4.33], [3.72, 9.67, 5.54], [2.73, 6.09, 9.26], [6.52, 6.54, 4.15], [9.45, 7.34, 4.9], [0.79, 8.18, 5.83], [6.48, 1.01, 1.26], [1.89, 4.59, 8.71], [4.49, 9.32, 2.69]], "Co": [[7.9, 2.29, 0.89], [1.92, 7.78, 0.06], [3.26, 9.4, 1.02], [0.17, 3.54, 7.84], [5.01, 8.0, 4.13], [3.54, 6.11, 1.08], [6.39, 2.21, 5.56], [1.56, 0.1, 5.73], [5.44, 5.64, 10.03], [9.15, 6.1, 0.83], [3.61, 3.54, 1.7], [0.29, 8.88, 3.96], [6.91, 4.51, 6.44], [3.46, 1.43, 9.84], [4.76, 2.05, 8.04], [7.4, 4.65, 0.41], [5.17, 5.95, 5.54], [6.48, 9.5, 2.47], [5.05, 0.17, 6.87], [6.05, 3.87, 2.08], [1.58, 1.26, 7.79], [2.86, 10.09, 3.66], [0.52, 1.28, 3.75], [9.25, 4.6, 5.86], [6.91, 1.32, 8.95], [0.57, 4.07, 4.14], [3.73, 4.02, 9.56], [8.72, 2.55, 4.77], [4.81, 3.68, 6.35], [2.22, 1.31, 1.71], [1.21, 0.12, 9.78], [2.78, 3.2, 7.48], [0.41, 6.1, 8.92], [6.99, 6.28, 2.18], [8.11, 2.75, 7.23], [6.34, 8.94, 8.4], [2.64, 8.12, 5.19], [2.36, 5.2, 2.91], [8.96, 8.87, 6.16], [4.6, 1.25, 2.22], [0.89, 9.43, 1.83], [9.63, 3.9, 0.11], [4.79, 5.58, 3.12], [3.98, 5.49, 7.73], [8.73, 0.39, 2.56], [2.9, 7.75, 2.76], [5.33, 9.9, 0.1], [0.79, 9.0, 7.8], [10.07, 1.5, 1.16], [2.6, 2.51, 3.69], [8.78, 9.79, 8.39], [5.33, 0.38, 4.4], [9.74, 8.26, 9.98], [4.84, 3.07, 3.99], [7.1, 7.49, 0.11], [1.59, 2.77, 9.79], [1.14, 6.4, 4.58], [7.75, 8.13, 3.99], [8.34, 5.14, 8.28], [6.49, 8.49, 5.97], [8.36, 7.51, 8.18], [5.48, 2.55, 0.26], [3.25, 9.6, 8.38], [1.54, 5.11, 0.6], [3.02, 4.44, 5.06], [1.07, 3.28, 2.02], [4.42, 7.95, 6.87], [6.2, 6.51, 7.86], [7.78, 6.52, 5.81], [7.3, 0.49, 6.83], [7.92, 9.87, 0.43], [7.87, 0.28, 4.65], [0.77, 7.06, 2.13], [6.09, 3.93, 8.49], [1.22, 2.62, 5.76], [8.71, 3.69, 2.57], [3.51, 1.66, 5.75], [9.98, 6.66, 6.78], [1.53, 5.07, 6.71], [8.95, 5.96, 3.54], [7.04, 4.47, 4.17], [4.34, 7.64, 9.29], [9.63, 1.09, 6.47], [9.45, 1.72, 9.05], [5.16, 7.69, 1.54], [6.87, 1.94, 3.15], [2.23, 7.27, 7.62], [8.75, 8.16, 1.97]]}}, "density": {"method": "The volume that VASP's r²SCAN gave after the learned potential's quench.", "known_error": "Against 31 measured amorphous metals it was 3% high on average, and its root-mean-square error in a change was 9%.", "g_per_cm3": 8.56}}